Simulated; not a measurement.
{"formula": "C22H40N4", "space_group": "P-1", "property": "Bader charges", "method": {"name": "r²SCAN+rVV10, with Bader's analysis of the density", "program": "our DFT code", "known_error": "In our tests on over 100 crystals, our DFT code's and VASP's mean charges of an element differed by 0.01 e in the median, and by about 0.3 e at most, in perchlorates, where our DFT code's match a calculation with all the electrons."}, "notes": ["Sites are numbered by element in the order of the structure's list, and are given only where an element's atoms differ by 0.05 e or more.", "A Bader charge is not an oxidation state: in a salt it's usually smaller, and in an alloy it also counts how the atoms share the space.", "Our own script averages the atoms' charges, and gives any maximum of the density on a bond between two like atoms of a non-metal or metalloid to those atoms."], "caution": "The crystal's structure or ground state is in some doubt; see the notes after the results.", "values": {"mean_charges_e": {"C": 0.18, "H": 0.03, "N": -1.27}, "charges_of_unlike_sites_e": {"C1": 0.04, "C2": 0.37, "C3": 0.69, "C4": -0.04, "C5": 0.03, "C6": 0.03, "C7": -0.02, "C8": 0.5, "C9": 0.03, "C10": 0.38, "C11": -0.02, "H1": -0.01, "H2": 0.0, "H3": -0.01, "H4": 0.02, "H5": -0.01, "H6": 0.01, "H7": 0.0, "H8": 0.01, "H9": 0.04, "H10": -0.02, "H11": 0.01, "H12": -0.01, "H13": 0.0, "H14": 0.04, "H15": 0.0, "H16": 0.0, "H17": 0.01, "H18": 0.01, "H19": 0.02, "H20": 0.46, "N1": -1.23, "N2": -1.3}, "mean_basin_volumes_Å3": {"C": 8.6, "H": 6.5, "N": 14.3}}, "structure": {"cell": {"a": 6.338, "b": 7.64, "c": 11.317, "alpha": 85.09, "beta": 76.1, "gamma": 73.85}, "sites": [["C", "2i", -0.0205, 0.3821, 0.2279], ["C", "2i", 0.0213, 0.8223, 0.3138], ["C", "2i", 0.0724, 0.9048, 0.1053], ["C", "2i", 0.1555, 0.9902, 0.8844], ["C", "2i", 0.1627, 0.7351, 0.4052], ["C", "2i", 0.1672, 0.3581, 0.1133], ["C", "2i", 0.2422, 0.4957, 0.7949], ["C", "2i", 0.2285, 0.8961, 0.9826], ["C", "2i", 0.3254, 0.8438, 0.416], ["C", "2i", 0.3846, 0.2278, 0.1339], ["C", "2i", 0.471, 0.7607, 0.5064], ["H", "2i", 0.0422, 0.7523, 0.7388], ["H", "2i", 0.068, 0.0359, 0.6597], ["H", "2i", 0.0294, 0.4384, 0.2996], ["H", "2i", 0.1113, 0.2466, 0.6821], ["H", "2i", 0.0511, 0.7238, 0.4945], ["H", "2i", 0.1144, 0.3063, 0.0409], ["H", "2i", 0.2248, 0.3602, 0.8273], ["H", "2i", 0.1969, 0.491, 0.0823], ["H", "2i", 0.2721, 0.9835, 0.7967], ["H", "2i", 0.2265, 0.9827, 0.4427], ["H", "2i", 0.2954, 0.5534, 0.8643], ["H", "2i", 0.2562, 0.5958, 0.3771], ["H", "2i", 0.3773, 0.4782, 0.7129], ["H", "2i", 0.3575, 0.0938, 0.1649], ["H", "2i", 0.3671, 0.7454, 0.5969], ["H", "2i", 0.4211, 0.3745, 0.5218], ["H", "2i", 0.4194, 0.1555, 0.4852], ["H", "2i", 0.4323, 0.8566, 0.3257], ["H", "2i", 0.4393, 0.2785, 0.2065], ["H", "2i", 0.472, 0.7355, 0.0563], ["N", "2i", 0.1616, 0.8159, 0.192], ["N", "2i", 0.4392, 0.7922, 0.976]], "relaxed_in": "r²SCAN+rVV10", "starting_structure": "a measured one from the Crystallography Open Database"}, "ground_state": {"method": "r²SCAN+rVV10", "program": "our DFT code", "energy_above_hull_meV_per_atom": 94, "magnetic_order": "none"}, "notes_on_the_results": {"notes": ["The remaining notes are on the crystal's structure and ground state.", "Its volume ends 8% smaller than in the measured structure from which it began. The calculation leaves out thermal and zero-point expansion.", "In our tests on crystals of molecules, so narrow a gap in r²SCAN+rVV10 was typically 25 to 40% narrower than HSE06's, which may itself be too narrow."]}, "run_times": {"this_property": ["Our DFT code, r²SCAN+rVV10 single point with Bader charges (66 atoms, 90 k-points): 38 s on 16 vCPUs (AMD EPYC)."]}}